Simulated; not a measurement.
{"formula": "CaIrSn2", "space_group": "Cmcm", "property": "electron–phonon coupling and superconductivity", "method": {"name": "Harmonic phonons and their coupling to the electrons by linear response in r²SCAN, without spin–orbit coupling, and then the isotropic Eliashberg equations, with an assumed μ* of 0.13, the conventional value (arXiv:cond-mat/9604124), which we take at the phonons' root mean square energy", "program": "dft", "known_error": "In our tests on 39 superconductors it gave 0.3 to 5.5 times the measured transition temperature, and typically 1.3 times, on 20 its λ was typically 1.5 times the value inferred from experiment, and a few metals that hardly superconduct, or don't, got transitions of up to 12 K."}, "notes": ["The mesh of phonons stands for a supercell 13 Å wide. The electrons' smearing of 0.4 eV, with which the phonons were calculated, can hide a weak charge-density wave. For the sums over the Fermi surface, the phonons and their coupling were interpolated onto a much denser mesh.", "With an eighth of the points on the mesh for the Fermi surface, λ comes out within 1%. The full mesh's density of states is within 3% of the converged one. The phonons' own mesh wasn't refined. At q = (0, 0, 0.5), q = (0, 1, 0.5) and q = (0.5, 0.5, 0) in the reciprocal axes of the cell that is given, where a distortion would double the primitive cell, the phonons are merely interpolated, so an instability there could be missed.", "Spin–orbit coupling is left out, which may matter with Ir.", "A transition temperature of zero means that none was found down to 0.1 K."], "structure": {"cell": {"a": 4.328, "b": 10.851, "c": 7.579}, "sites": [["Ca", "4c", 0, 0.0676, 0.25], ["Ir", "4c", 0, 0.7884, 0.25], ["Sn", "8f", 0, 0.3549, 0.0469]], "relaxed_in": "r²SCAN", "starting_structure": "a calculated one from the Materials Project"}, "values": {"electron_phonon_coupling_lambda": 0.31, "lambda_by_the_element_that_moves": {"Ca": 0.06, "Ir": 0.1, "Sn": 0.16}, "three_lowest_branches_share_of_lambda_percent": 23, "most_strongly_coupled_share_of_the_zone_that_gives_half_of_lambda_percent": 42, "superconducting_temperature_K": 0.0, "superconducting_temperature_at_other_mu_star_K": {"0.10": 0, "0.16": 0}, "superconducting_temperature_anisotropic_K": 0.0, "sommerfeld_coefficient_with_phonon_enhancement_mJ_per_K2_per_mol_of_formula_units": 4.2, "states_of_both_spins_at_fermi_level_per_eV_per_atom": 0.34, "plasma_energy_eV": 4.0, "root_mean_square_fermi_speed_1e6_m_per_s": 0.63, "coupling_weighted_logarithmic_mean_phonon_energy_meV": 12, "coupling_weighted_root_mean_square_phonon_energy_meV": 15, "lambda_times_mean_square_phonon_energy_meV2": 70, "phonon_energy_below_which_half_of_lambda_lies_meV": 13, "highest_phonon_energy_meV": 26}, "ground_state": {"method": "r²SCAN", "program": "dft", "energy_above_hull_meV_per_atom": 0, "magnetic_order": "none"}, "run_times": {"this_property": ["r²SCAN single point, 2 runs (8 atoms): 7 s (72 k-points) and 20 s (540 k-points) on 4 vCPUs (AMD EPYC).", "r²SCAN relaxation (8 atoms, 240 k-points, 5 steps): 12 s on 16 vCPUs (AMD EPYC).", "r²SCAN DFPT electron–phonon coupling with its ground state, Boltzmann resistivity and Eliashberg equations (8 atoms, 324 k-points, 12-point q-mesh, 2,592-point fine k- and q-mesh): 34 min on 60 vCPUs (Intel Xeon).", "Together these used 34 vCPU-hours."]}}